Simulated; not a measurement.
{"formula": "MnW2Cl10", "space_group": "C2/c", "property": "altermagnetism and spin splitting", "method": {"name": "r²SCAN+U+rVV10 (U = 1.7 eV on Mn and 3 eV on W)", "program": "dft", "known_error": "Its classing of a given order agreed with a second analysis for all 137 antiferromagnets in our tests, so it is as sure as the calculated order and structure."}, "notes": ["The values leave out spin–orbit coupling.", "The remaining notes are on the crystal's structure and ground state.", "The magnetic orders were compared without spin–orbit coupling, which is strong on W, and can change which is lowest.", "r²SCAN+U+rVV10 can choose the wrong magnetic order, or give one to a crystal that really has none."], "caution": "The crystal's structure or ground state is in some doubt; see the notes after the results.", "values": {"is_altermagnet": false, "largest_spin_moment_within_a_sphere_μB": 4.41}, "structure": {"cell": {"a": 6.219, "b": 17.864, "c": 11.83, "beta": 101.56}, "sites": [["Mn", "4e", 0, 0.0391, 0.25], ["W", "4e", 0, 0.2492, 0.25], ["W", "4e", 0, 0.4494, 0.25], ["Cl", "8f", 0.1089, 0.1569, 0.1324], ["Cl", "8f", 0.1149, 0.3462, 0.1294], ["Cl", "8f", 0.1244, 0.4545, 0.6318], ["Cl", "8f", 0.1358, 0.0508, 0.6236], ["Cl", "8f", 0.1596, 0.2458, 0.6373]], "relaxed_in": "r²SCAN+U+rVV10 (U = 1.7 eV on Mn and 3 eV on W)", "starting_structure": "a guess, made by putting other elements into another crystal's structure, and relaxing or resizing it with learned potentials"}, "ground_state": {"method": "r²SCAN+U+rVV10", "program": "dft", "energy_above_hull_meV_per_atom": 15, "magnetic_order": "antiferromagnetic"}, "notes_on_the_results": {"notes": ["In the calculated order, spins are opposed in all of the Mn–W2 pairs at 3.50 Å and in all of the W1–W2 pairs at 3.58 Å. An element's sites are numbered as they come in the structure. The real crystal's pattern can be another.", "It isn't an altermagnet, since a translation takes one spin's atoms to the other's, which makes the two spins' bands the same at every k-point. None of the orders that were searched is one.", "The remaining notes are on the crystal's structure and ground state.", "The crystal's relaxation moved far from the starting structure.", "A U works against bonds between atoms of Mo or W, and favours moments in their place. In this crystal, atoms of Mo or W have moments, and their polyhedra share edges or faces. Not all such neighbours really bond. But if these do, their moments, their couplings and the gap may be false, and a form with shorter bonds may be more stable.", "The gap in r²SCAN+U+rVV10 may be too narrow, but a U on Mo or W can also open a gap in a crystal that is really a metal."]}}